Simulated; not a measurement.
{"formula": "AgGaAl", "space_group": "C2/m", "property": "electric field gradients and quadrupole couplings", "method": {"name": "r²SCAN", "program": "dft", "known_error": "In our tests on 74 crystals, 83 quadrupole couplings of various elements lay typically 10% from the measured ones, and within 25% four times in five, though small ones can be far off."}, "notes": ["The gradients are for atoms at rest. Vzz is the tensor's principal value of largest size. A coupling is the size of eQVzz/h, for the isotope's tabulated quadrupole moment Q (Stone, IAEA, INDC(NDS)-0833, 2021)."], "caution": "Some of these results are doubtful; see the notes after them.", "values": {"sites": {"Ag": {"Vzz_1e21_V_per_m2": 1.08, "asymmetry": 0.36}, "Ga": {"Vzz_1e21_V_per_m2": -6.88, "asymmetry": 0.19, "isotope": "69Ga", "quadrupole_coupling_size_MHz": 28.4, "highest_NQR_line_MHz": 14.3}, "Al": {"Vzz_1e21_V_per_m2": -1.31, "asymmetry": 0.04, "Vzz_axis": "along c", "isotope": "27Al", "quadrupole_coupling_size_MHz": 4.66, "highest_NQR_line_MHz": 1.4}}}, "structure": {"cell": {"a": 10.589, "b": 2.956, "c": 7.254, "beta": 113.8}, "sites": [["Ag", "4i", 0.1276, 0, 0.3673], ["Ga", "4i", 0.1267, 0, 0.9949], ["Al", "4i", 0.3801, 0, 0.3185]], "relaxed_in": "r²SCAN", "starting_structure": "a calculated one from the Alexandria database"}, "ground_state": {"method": "r²SCAN", "program": "dft", "energy_above_hull_meV_per_atom": 64, "magnetic_order": "none"}, "notes_on_the_results": {"notes": ["By Löwdin's projections, Al's p orbital along the axis of Vzz holds 0.83 electrons, and the two across it 0.74 each on average. These counts move charge from anions to cations, so they compare only between sites with like neighbours, and to about 0.03 electron. In our tests an imbalance of under 0.2 electron followed the gradient poorly.", "At Ag and Ga, a coarser mesh of k-points may change the gradient by up to a quarter, or by 0.04 × 10²¹ V/m² where it is small."]}, "run_times": {"this_property": ["r²SCAN single point with electric field gradients, 2 runs (6 atoms): 15 s (1,944 k-points) and 33 s (3,888 k-points) on 16 vCPUs (Intel Xeon).", "r²SCAN single point (6 atoms, 882 k-points): 36 s on 4 vCPUs (Intel Xeon).", "Together these used 15 vCPU-minutes."]}}